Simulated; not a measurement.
{"formula": "Co13Pt3", "space_group": "P-6m2", "property": "magnetocrystalline anisotropy and orbital moments", "method": {"name": "r²SCAN with spin–orbit coupling, in the projected form, by second variation, summed by tetrahedra, without the spins' canting", "program": "dft", "known_error": "On 20 ferromagnetic metals in our tests, given their measured structures and orders, it had the measured easy direction for 16 and the anisotropy constant within a factor of two for 10, but another order can reverse its sign. r²SCAN has no unique form for spins that can tilt. On 60 random magnets with small cells, in the DFT code but with smearing, older PAW data and coarser k-meshes, the spin–orbit part in its multicollinear form, which we trust less, differed from the projected form's by a median of 21%, and had the other sign for 6."}, "notes": ["The anisotropy field is 2K/M, the magnetic hardness is √(K/μ₀M²), and the bound on the energy product is for a coercivity as large as that field.", "With so heavy an element, second variation can be a third off a self-consistent result.", "The anisotropy is for 0 K, and includes the dipolar energy. We haven't tested the orbital moments against measurements.", "An element's sites are numbered as they come in the structure.", "The remaining notes are on the crystal's structure and ground state.", "r²SCAN puts the magnetic metals Cr, Fe and Co too low in energy beside many of their compounds, so one that has been made can seem unstable, most of all where that element is among its competing phases.", "r²SCAN can give a metal moments that are too large, or that the real one lacks, and can choose the wrong order."], "values": {"anisotropy_constant_MJ_per_m3": 1.21, "anisotropy_energy_meV_per_magnetic_atom": 0.11, "easy_axis": "c", "direction_is_clear_of_the_k_point_error": true, "anisotropy_field_T": 1.9, "magnetic_hardness_parameter": 0.77, "bound_on_the_energy_product_kJ_per_m3": 511, "spin_magnetisation_T": 1.6, "orbital_moments_μB": {"spins along c": {"Co1": 0.075, "Co2": 0.084, "Co3": 0.077, "Co4": 0.083, "Pt1": 0.097, "Pt2": 0.088}, "spins along a": {"Co1": 0.086, "Co2": 0.085, "Co3": 0.08, "Co4": 0.077, "Pt1": 0.105, "Pt2": 0.09}}}, "structure": {"cell": {"a": 5.125, "c": 8.257}, "sites": [["Co", "1a", 0, 0, 0], ["Co", "3j", 0.4937, 0.5063, 0], ["Co", "3k", 0.8425, 0.1575, 0.5], ["Co", "6n", 0.163, 0.837, 0.2454], ["Pt", "1d", "1/3", "2/3", 0.5], ["Pt", "2i", "2/3", "1/3", 0.2503]], "relaxed_in": "r²SCAN", "starting_structure": "a calculated one from the Alexandria database"}, "ground_state": {"method": "r²SCAN", "program": "dft", "energy_above_hull_meV_per_atom": 40, "magnetic_order": "ferromagnetic"}, "notes_on_the_results": {"notes": ["Spin–orbit coupling is added to the collinear state by second variation. In r²SCAN the spin moments within atomic spheres are Co1 1.95, Co2 2.05, Co3 2.06, Co4 2.03, Pt1 0.40, Pt2 0.37 μB. The magnetic atoms are taken to be those of Co1, Co2, Co3 and Co4.", "The easy axis is c. Spins at right angles to it, along a, cost 0.109 meV per magnetic atom more, so K = 1.21 MJ/m³, to within about 0.10 from the k-points and how they are summed.", "In meV per magnetic atom, the energy along a less that along c is made of +0.089 from spin–orbit coupling in second variation with smearing, +0.018 from removing the smearing and +0.002 from the dipolar fields between the atoms (without a sample's shape). Half the change in each element's spin–orbit energy is Co −0.021, Pt +0.115. That splits what two elements cause together equally between them, and would add up to the first part if second order were exact.", "Orbital moments are means over a site's atoms, projected on orthogonalised (Löwdin) atomic orbitals, in second variation, and positive where parallel to the atom's spin.", "The dipolar part is summed over the spin density of the run without spin–orbit coupling. It leaves out each atom's field on itself, taking an atom to be all the points that lie nearest to it.", "In its projected form, r²SCAN sees the spin density only along the direction that is being tested, so a tilt of the spins away from that direction has no exchange field. Symmetry lets the spins cant when they lie along some of these directions. The projected form leaves out the energy of that canting, which can exceed the whole anisotropy, and reverse its sign.", "The finest k-mesh has 8,640 points. The directions' energies are summed on it by tetrahedra, which have no smearing but converge more slowly with the k-mesh. The density, the spin and orbital moments and the elements' shares have a Gaussian smearing of 0.1 eV. The PAW data and the cutoff, of 627 eV, are the defaults of the DFT code."]}, "run_times": {"this_property": ["r²SCAN single point (16 atoms, 320 k-points, spin-polarised): 60 s on 8 vCPUs (Intel Xeon).", "NumPy and SciPy, dipolar sum over the spin density: 9 s on 8 vCPUs (Intel Xeon).", "r²SCAN single point with force-theorem magnetic anisotropy, continued from the converged state, 2 runs (16 atoms, 320 k-points, spin-polarised): 8.5 min (2,560-point k-mesh for the non-self-consistent bands) and 17 min (8,640-point k-mesh for the non-self-consistent bands) on 8 vCPUs (Intel Xeon).", "Together these used 3.6 vCPU-hours."]}}